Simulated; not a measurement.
{"formula": "Zn3InGaO6", "space_group": "R3m", "property": "surface energy and band edges", "of": {"face": "(0 1 -1 2)", "terminations": ["O, with Ga at 0.27 Å beneath it as cut", "In, with O at 0.50 Å and Zn at 0.77 Å beneath it as cut"]}, "method": {"name": "r²SCAN on a slab", "program": "dft"}, "notes": ["The cut breaks 6.6 In–O (2.18 to 2.19 Å), 6.6 Zn–O (1.99 Å) and 2.2 Ga–O (1.90 Å) bonds per nm², for the two new faces together.", "The slab's two sides differ, so its energy and stress are their means, and any pair of numbers is in the order of the terminations.", "The slab is bare and stoichiometric. A learned potential (PET-OMat) chose its cut.", "The remaining notes are on the crystal's structure and ground state.", "The gap of an oxide of Zn, Cd, In or tetravalent Sn in r²SCAN is often half the real one."], "caution": "Some of these results are doubtful; see the notes after them.", "structure": {"cell": {"a": 3.288, "c": 41.393}, "sites": [["Zn", "3a", 0, 0, 0], ["Zn", "3a", 0, 0, 0.1243], ["Zn", "3a", 0, 0, 0.5197], ["In", "3a", 0, 0, 0.2599], ["Ga", "3a", 0, 0, 0.3955], ["O", "3a", 0, 0, 0.0624], ["O", "3a", 0, 0, 0.1719], ["O", "3a", 0, 0, 0.3481], ["O", "3a", 0, 0, 0.4431], ["O", "3a", 0, 0, 0.5671], ["O", "3a", 0, 0, 0.9528]], "relaxed_in": "r²SCAN", "starting_structure": "a calculated one from the Materials Project", "slab": {"atoms": 132, "thickness_A": 16.9, "surface_cell": {"a": 6.58, "b": 13.93, "gamma": 90.0}}}, "values": {"mean_surface_energy_J_per_m2": null, "ionisation_energy_eV": null, "electron_affinity_eV": null}, "ground_state": {"method": "r²SCAN", "program": "dft", "energy_above_hull_meV_per_atom": 14, "magnetic_order": "none"}, "notes_on_the_results": {"notes": ["As cut, the slab has an electric field inside, from a polar cut or from charge that passes between its sides, and it wasn't relaxed. Another termination of this face needn't have one. Such a field tilts a slab's levels, and makes its energy depend on its thickness. So its figures are unreliable, and none is given as a value."], "on_the_method": {"known_error": "None applies, since it gives no value."}}, "run_times": {"this_property": ["The learned potential PET-OMat, first guess at the structure, which DFT may not use (11 atoms): 9 s on 4 vCPUs (AMD EPYC).", "The learned potential PET-OMat, screening and relaxations of candidate slabs, 6 runs (at most 128 atoms): from 31 s (1 face) to 4.0 min (14 faces) on 16 vCPUs, summing to 11 min.", "r²SCAN single point, 23 runs: from 14 s (44 atoms, 10 k-points, cell with vacuum) to 7.0 min (132 atoms, 36 k-points, cell with vacuum) on 16 vCPUs (AMD EPYC), summing to 41 min.", "r²SCAN single point, 7 runs: from 13 s (11 atoms, 98 k-points) to 36 s (11 atoms, 234 k-points) on 4 vCPUs (AMD EPYC), summing to 2.9 min.", "r²SCAN relaxation in a fixed cell (77 atoms, 6 k-points, cell with vacuum, 5 steps): 33 s on 16 vCPUs (AMD EPYC).", "r²SCAN single point, 2 runs: 15 s (11 atoms, 120 k-points) and 7.8 min (77 atoms, 8 k-points, cell with vacuum) on 4 vCPUs (AMD EPYC).", "r²SCAN relaxation in a fixed cell, 3 runs (cell with vacuum): from 24 s (44 atoms, 10 k-points, 5 steps) to 67 s (121 atoms, 6 k-points, 5 steps) on 16 vCPUs (AMD EPYC), summing to 2.3 min.", "r²SCAN single point with band energies, 2 runs (cell with vacuum): 88 s (66 atoms, 18 k-points, bands at 29 k-points) and 2.9 min (121 atoms, 8 k-points, bands at 22 k-points) on 16 vCPUs (AMD EPYC).", "r²SCAN single point with band energies, 2 runs (11 atoms, bands at 1 k-point): 6 s (64 k-points) and 7 s (100 k-points) on 4 vCPUs (AMD EPYC).", "HSE06 single point with band energies (11 atoms, 100 k-points, bands at 1 k-point): 73 s on 16 vCPUs (Intel Xeon).", "HSE06 single point, 2 runs (cell with vacuum): 99 s (77 atoms, 3 k-points) and 1.8 min (44 atoms, 10 k-points) on 16 vCPUs (AMD EPYC).", "Together these used 18 vCPU-hours.", "These runs were for 8 cuts of its faces together."]}}